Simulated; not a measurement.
{"formula": "Ba2As", "space_group": "Cmc2_1", "property": "refractive index and optical absorption", "method": {"name": "r²SCAN+rVV10 by independent particles, moved to HSE06's gap, without excitons, local fields, phonons or spin–orbit coupling", "program": "dft", "known_error": "We have no test on magnets, and in our tests on 54 other crystals with direct gaps over 1.2 eV, it missed the refractive index measured below the gap by 3% on average."}, "notes": ["In a magnet one shift for all transitions is crude, and those within an ion's own shell, which colour many such crystals, are missing.", "The onsets share the error of HSE06's gap. We have no test on such magnets, and in our tests on 44 magnetic insulators of 3d metals HSE06 missed the measured gap by 0.7 eV on average.", "The remaining notes are on the crystal's structure and ground state.", "r²SCAN+rVV10 can choose the wrong magnetic order, or give one to a crystal that really has none."], "caution": "Some of these results are doubtful; see the notes after them.", "structure": {"cell": {"a": 4.577, "b": 14.354, "c": 7.5}, "sites": [["Ba", "4a", 0, 0.0046, 0], ["Ba", "4a", 0, 0.2738, 0.1776], ["As", "4a", 0, 0.3849, 0.7615]], "relaxed_in": "r²SCAN+rVV10", "starting_structure": "a calculated one from the Alexandria database"}, "values": {"refractive_index_at_long_wavelengths": 3.44, "electronic_permittivity": 11.9, "refractive_index_at_589_nm": 3.25, "refractive_index_at_589_nm_by_polarisation": {"along a": 3.29, "along b": 3.09, "along c": 3.43}, "birefringence_at_long_wavelengths": 0.714, "birefringence_at_589_nm": 0.336, "abbe_number": null, "onset_of_direct_absorption_at_1_per_μm_eV": 0.61, "onset_above_band_gap_eV": 0.2, "onset_of_direct_absorption_at_10_per_μm_eV": 1.07, "direct_absorption_at_589_nm_per_μm": 23, "efficiency_of_an_ideal_solar_cell_0.5_μm_thick_by_direct_absorption_percent": 9.5}, "ground_state": {"method": "r²SCAN+rVV10", "program": "dft", "energy_above_hull_meV_per_atom": 50, "magnetic_order": "antiferromagnetic"}, "notes_on_the_results": {"notes": ["Every transition is moved up by 0.16 eV, which makes the least direct gap 0.58 eV, as in HSE06. The band gap in HSE06 is 0.42 eV, and without phonons nothing is absorbed between the two.", "The transition across r²SCAN+rVV10's least direct gap is weak: its Kane energy 2|p|²/m is 0.09 eV, as a mean over polarisations (0.00 along a, 0.28 along b and 0.01 along c). The first transition at that point whose mean Kane energy is 1 eV or more lies 0.51 eV higher.", "Some polarisation reaches 1 per μm at 0.58 eV, and at 1.06 eV all of them do, a spread of 0.48 eV. By axis, it is first reached at 1.06 eV along a, 0.58 eV along b and 0.79 eV along c.", "Up to 8 eV, the mean ε₂, smoothed by 0.1 eV, has peaks of 11 at 1.2 eV and 10 at 2.7 eV.", "Light of 589 nm lies above the direct gap, so the index there is the real part of a complex one, which we haven't tested and which can change fast with the wavelength. The mean index rises by 0.3806 from 656 to 486 nm, for an Abbe number of 6.0, which doesn't count, since the crystal absorbs at or near those wavelengths.", "Sunlight (AM1.5G) offers 66.8 mA/cm² above the band gap of 0.42 eV, of which a film 500 nm thick on a mirror, with no reflection at its front, absorbs 61.2 by direct transitions. With only the radiative loss of a perfect absorber with that gap, a film's efficiency would be 9.5%.", "The remaining notes are on the crystal's structure and ground state.", "In r²SCAN+rVV10, a gap as narrow as this crystal's is often half the real one, or less."]}, "run_times": {"this_property": ["HSE06 single point with band energies (12 atoms, 20 k-points, bands at 11 k-points, spin-polarised): 1.8 min on 16 vCPUs (Intel Xeon).", "r²SCAN+rVV10 single point with independent-particle optics (12 atoms, 80 k-points, 40-point k-mesh for the optics, 192 bands, k·p interpolation between the k-points, spin-polarised): 1.8 min on 16 vCPUs (Intel Xeon).", "r²SCAN+rVV10 single point with independent-particle optics (12 atoms, 80 k-points, 1 k-point for the optics, 58 empty bands, spin-polarised): 44 s on 16 vCPUs (AMD EPYC).", "Together these used 70 vCPU-minutes."]}}